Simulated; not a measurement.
{"formula": "SrIr2", "space_group": "Fd-3m", "property": "electron–phonon coupling and superconductivity", "method": {"name": "An attempt at harmonic phonons and their coupling to the electrons by linear response in r²SCAN, without spin–orbit coupling", "program": "dft", "known_error": "In our tests, several metals that have been made had an imaginary phonon in PBEsol, and of the 48 that didn't, three had one in r²SCAN."}, "notes": ["The run wasn't on the structure given, but on the one to which it relaxes again in r²SCAN without moments.", "The remaining notes are on the crystal's structure and ground state.", "A real form can lie above another if it is made at high pressure or temperature. DFT can also misrank two forms, as r²SCAN puts rutile above anatase, and hcp Co above bcc."], "caution": "The crystal's structure or ground state is in some doubt; see the notes after the results.", "structure": {"origin_choice": 2, "cell": {"a": 7.7}, "sites": [["Sr", "8a", 0.125, 0.125, 0.125], ["Ir", "16d", 0.5, 0.5, 0.5]], "relaxed_in": "r²SCAN", "starting_structure": "a calculated one from the Materials Project"}, "values": {"electron_phonon_coupling_lambda": null, "superconducting_temperature_K": null}, "measured": ["The measured electron–phonon coupling is 1.17, by the Allen–Dynes formula, from the critical temperature, on a polycrystal (Gutowska et al., arXiv:2108.03692, 2021).", "The measured superconducting critical temperature is 6.07 K, by heat capacity, on a polycrystal (Gutowska et al., arXiv:2108.03692, 2021).", "The measured Sommerfeld coefficient is 15.5 mJ/K² per mole of formula units, by heat capacity, on a polycrystal (Gutowska et al., arXiv:2108.03692, 2021).", "The coupling isn't measured directly. It is fitted to a tunnelling spectrum, or worked out from the critical temperature with an assumed Coulomb repulsion.", "A measured coefficient includes the enhancement of the electrons' mass by phonons and by spin fluctuations."], "ground_state": {"method": "r²SCAN", "program": "dft", "energy_above_hull_meV_per_atom": 52, "magnetic_order": "ferromagnetic"}, "notes_on_the_results": {"notes": ["No value is given. The ground state has moments, which a run in PBEsol didn't keep, and this calculation is of the crystal without them.", "In r²SCAN it has an imaginary harmonic phonon, of 4.7i meV at Γ. The crystal may distort, or be held by its atoms' own motion, or the functional may be wrong. A mode this small can also come from too few k-points. Over the three modes of that frequency, Ir has 84% of the atoms' mean square displacement and Sr 16%. Of the mean square motion between Ir and its nearest neighbours (Ir), 50% is along the bonds and the rest across them.", "The remaining notes are on the crystal's structure and ground state.", "The crystal lies 52 meV per atom above another structure of this formula, one from our own calculations in space group P4_132.", "DFT often gives a metal weak moments that the real one lacks, so this one's may not be real.", "Spin–orbit coupling takes the ground state's density of states at the Fermi level from 0.63 to 0.91 per eV per atom. So large a change may come from a sharp peak, and is then unreliable.", "Spin–orbit coupling takes the ground state's largest spin moment from 0.26 to 0.15 μB."]}, "run_times": {"this_property": ["r²SCAN single point, 2 runs (6 atoms): 4 s (5×5×5 k-mesh) and 8 s (9×9×9 k-mesh) on 4 vCPUs (AMD EPYC).", "r²SCAN relaxation (6 atoms, 7×7×7 k-mesh, 4 steps): 8 s on 4 vCPUs (AMD EPYC).", "r²SCAN DFPT electron–phonon coupling with its ground state, Boltzmann resistivity and Eliashberg equations, stopped early after an imaginary phonon (6 atoms, 432 k-points, 16-point q-mesh): 74 s on 16 vCPUs (AMD EPYC).", "Together these used 21 vCPU-minutes."]}}